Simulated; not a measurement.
{"formula": "Ti2O3", "space_group": "R-3c", "property": "the elastic constants, and the bulk, shear and Young's moduli", "method": {"name": "small strains, starting from the crystal as relaxed in PBE+D3", "program": "our DFT code", "run_in": "PBE+D3", "as_run": ["Our DFT code strained the relaxed crystal, in PBE+D3."], "in_general": "The cell is strained slightly along each independent direction, its atoms are relaxed, and the elastic constants are read from the stresses, in the ground state's own method and magnetic order. The moduli are Hill's means for a dense polycrystal at 0 K. They say how a perfect crystal gives at first, and nothing of when it yields or breaks. Our DFT code, VASP or ABINIT gives the forces and stresses, and our own scripts fit the constants to them. Outside our DFT code they also relax the atoms, and they correct VASP's stress for its cutoff."}, "notes": ["Our DFT code strained the relaxed crystal, in PBE+D3."], "structure": {"cell": {"a": 5.068, "c": 13.881}, "sites": [["Ti", "12c", 0, 0, 0.1547], ["O", "18e", 0.3134, 0, 0.25]], "relaxed_in": "PBE+D3", "starting_structure": "a measured one from the Crystallography Open Database"}, "values": {"bulk_modulus_in_GPa": 224, "shear_modulus_in_GPa": 88, "Young's_modulus_in_GPa": 234}, "notes_on_the_results": {"notes": ["Elastic constants in GPa (atoms relaxed under strains of about 2%, x along a and y in the plane of a and b): C₁₁ = 343, C₁₂ = 170, C₁₃ = 169, C₃₃ = 317, C₄₄ = 95.1, C₁₄ = −6.8.", "A polycrystal, by Hill's mean: bulk modulus 224 GPa, shear modulus 88.0 GPa, Young's modulus 234 GPa, Poisson's ratio 0.33."]}, "run_times": {"this_calculation": ["Our DFT code, PBE+D3 relaxation in a fixed cell for the elastic constants, 4 runs (10 atoms, 14×14×14 k-mesh, 5 steps): 63 to 86 s each on 16 vCPUs, summing to 5.3 min."]}}